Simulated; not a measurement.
{"formula": "Zr3NiN", "space_group": "Cmcm", "property": "Bader charges", "method": {"name": "r²SCAN, with Bader's analysis of the density", "program": "our DFT code", "known_error": "In our tests on over 100 crystals, our DFT code's and VASP's mean charges of an element differed by 0.01 e in the median, and by about 0.3 e at most, in perchlorates, where our DFT code's match a calculation with all the electrons."}, "notes": ["Sites are numbered by element in the order of the structure's list, and are given only where an element's atoms differ by 0.05 e or more.", "A Bader charge is not an oxidation state: in a salt it's usually smaller, and in an alloy it also counts how the atoms share the space.", "Our own script averages the atoms' charges, and gives any maximum of the density on a bond between two like atoms of a non-metal or metalloid to those atoms.", "Electrons between the atoms, as in an electride, count as an atom's unless the density has a maximum there."], "structure": {"cell": {"a": 3.309, "b": 11.093, "c": 8.8}, "sites": [["Zr", "4c", 0, 0.0648, 0.25], ["Zr", "8f", 0, 0.3684, 0.0616], ["Ni", "4c", 0, 0.7511, 0.25], ["N", "4a", 0, 0, 0]], "relaxed_in": "r²SCAN", "starting_structure": "a calculated one from the Alexandria database"}, "values": {"mean_charges_e": {"Zr": 1.33, "Ni": -2.03, "N": -1.95}, "charges_of_unlike_sites_e": {"Zr1": 1.2, "Zr2": 1.39}, "mean_basin_volumes_Å3": {"Zr": 15.4, "Ni": 22.0, "N": 12.5}}, "ground_state": {"method": "r²SCAN", "program": "our DFT code", "energy_above_hull_meV_per_atom": 0, "magnetic_order": "none"}, "run_times": {"this_property": ["Our DFT code, r²SCAN single point with Bader charges (10 atoms, 600 k-points): 43 s on 4 vCPUs (AMD EPYC)."]}}